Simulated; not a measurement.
{"formula": "PtAs2", "space_group": "Pa-3", "property": "the gap and the moments in a hybrid functional", "method": {"name": "a hybrid functional, starting from the crystal as relaxed in r²SCAN", "program": "dft", "settings": {"hybrid": "r2SCAN0"}, "run_in": "r²SCAN0", "as_run": ["The DFT code calculated the crystal as relaxed in r²SCAN, with no atom moved, in r²SCAN0, which has 25% exact exchange at every range, with the rest of exchange and correlation from r²SCAN."], "in_general": "Bands and any moments are made self-consistent in the hybrid from the ground state's magnetic order, with atoms held and without spin–orbit coupling. The less a crystal screens, the more exact exchange it needs. In our tests against 125 nonmagnetic solids' measured gaps, HSE06 was mostly nearer where PBE0 gave under 5 eV, which averaged 0.5 too wide. PBE0 was nearer above. Beyond 6.5 eV both fell short. The DFT code gives the levels and the moments, and our own scripts find the band edges among them."}, "notes": ["The DFT code calculated the crystal as relaxed in r²SCAN, with no atom moved, in r²SCAN0, which has 25% exact exchange at every range, with the rest of exchange and correlation from r²SCAN."], "values": {"band_gap_by_r²SCAN0_in_eV": 1.24}, "structure": {"cell": {"a": 6.009}, "sites": [["Pt", "4a", 0, 0, 0], ["As", "8c", 0.384, 0.384, 0.384]], "relaxed_in": "r²SCAN", "starting_structure": "a measured one from the Crystallography Open Database"}, "notes_on_the_results": {"notes": ["Band gap (r²SCAN0): 1.24 eV, indirect, from a point near k = (0.37, 0.37, 0) to R. The least direct gap is 2.06 eV, at R. r²SCAN's own gap is 0.36 eV, and its least direct gap is 1.12 eV. Here k is in the reciprocal axes of the conventional cell."]}, "run_times": {"this_calculation": ["r²SCAN0 single point (12 atoms, 5×5×5 k-mesh): 56 s on 16 vCPUs (AMD EPYC).", "r²SCAN0 single point with band energies (12 atoms, 5×5×5 k-mesh, bands at 3 k-points): 2.1 min on 16 vCPUs (AMD EPYC).", "Together these used 49 vCPU-minutes."]}}